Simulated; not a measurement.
{"formula": "La2Y2S3", "space_group": "C2/m", "property": "orbital make-up of the electronic states", "method": {"name": "r²SCAN+rVV10, with Löwdin's projections of the states", "program": "our DFT code", "known_error": "In our tests on 61 crystals, our DFT code and VASP agreed within 0.05 eV on a centre and 1 point on a share nine times in ten, but another choice of orbitals often changes a share by 10 to 60% of itself, and typically moves a centre by 0.1 eV, or by 0.3 for an early metal's d and 0.7 for a metal's p."}, "notes": ["Our DFT code projects the states on free atoms' orbitals, made orthogonal by Löwdin's method, and our own script averages over energy, so counts and shares are approximate.", "A shell's centre is the mean energy of the middle 80% of its filled states, over all its element's atoms, and its marks are the means around their 10% and 90% points. Its count includes its share of the bonds, so a formally empty shell has one too.", "Energies are from the Fermi level, and states are counted down to −12 eV, or −17 for La 5d, Y 4d and S 3p. A shell may have gaps between its marks, so its centre is a mean and needn't be a level. Weight in a distant band can pull a mark far out, and the centre too.", "Densities of states are of both spins, and are converged to about 5%, except beside narrow peaks and in dips. Those at the Fermi level are averaged over about 0.1 eV, so beside a steep edge they take in its tail.", "The rest of the states lies in shells that aren't named, such as most elements' outer s, or in no orbital, as between the atoms. Most metals' empty p shells aren't projected on, so their neighbours' counts and shares take in part of that weight.", "The d shells of La and Y are wide enough to take in part of the neighbours' states, so their weight in the filled states and at the Fermi level can be too high.", "The f shell of La is empty in the free atom, so its count is mixed in from other states, and its weight in the filled states and at the Fermi level depends much on the projection."], "values": {"filled_shells": {"La 5d": {"electrons_per_atom": 2.2, "centre_eV": null, "lower_mark_eV": null, "upper_mark_eV": -0.3}, "La 4f": {"electrons_per_atom": 0.2, "centre_eV": -2.47, "lower_mark_eV": -5.3, "upper_mark_eV": -0.1}, "Y 4d": {"electrons_per_atom": 2.0, "centre_eV": -2.68, "lower_mark_eV": null, "upper_mark_eV": -0.3}, "S 3p": {"electrons_per_atom": 4.5, "centre_eV": -4.97, "lower_mark_eV": -5.9, "upper_mark_eV": -4.3}}, "states_at_the_fermi_level_per_eV_per_atom": 0.54, "mean_states_per_eV_per_atom_in_ranges_from_the_fermi_level": {"−1.5 to 0 eV": 0.56, "−0.3 to 0 eV": 0.47, "0 to 0.3 eV": 0.68, "0 to 1.5 eV": 0.77}, "shares_at_the_fermi_level_percent": {"Y 4d": 43, "La 5d": 37, "La 4f": 8, "S 3p": 4, "the rest": 8}, "states_at_the_fermi_level_per_eV_per_atom_of_its_element": {"La 5d": 0.7, "La 4f": 0.16, "Y 4d": 0.81, "S 3p": 0.054}}, "structure": {"cell": {"a": 13.457, "b": 4.019, "c": 6.879, "beta": 103.26}, "sites": [["La", "4i", 0.3779, 0, 0.1439], ["Y", "4i", 0.1311, 0, 0.366], ["S", "2a", 0, 0, 0], ["S", "4i", 0.2543, 0, 0.7397]], "relaxed_in": "r²SCAN+rVV10", "starting_structure": "a calculated one from the Alexandria database"}, "ground_state": {"method": "r²SCAN+rVV10", "program": "our DFT code", "energy_above_hull_meV_per_atom": 47, "magnetic_order": "none"}, "notes_on_the_results": {"notes": ["Part of La 5d lies far down, among the s bands, which pull its lower mark down to −8.9 eV, and can pull its centre too, which comes out at −2.86 eV, so neither is given as a value.", "Part of Y 4d lies far down, among the s bands, which pull its lower mark down to −8.7 eV, so that isn't given as a value.", "Within 1.5 eV of the Fermi level the density of states, per eV and atom and averaged over about 0.1 eV, is highest (1.49) at the upper end of that range. Within 1.5 eV of the Fermi level it is lowest (0.21) at the lower end of that range."]}, "run_times": {"this_property": ["Our DFT code, r²SCAN+rVV10 single point with density of states (7 atoms, 486 k-points, 2,890-point k-mesh for the density of states): 37 s on 16 vCPUs (AMD EPYC)."]}}